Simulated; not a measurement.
{"material": "amorphous SiO₂/largely crystalline HfO₂ with an oxide layer of 50% Ba and 50% La", "family": "dipole layers between amorphous silica and largely crystalline hafnia", "design": {"dopant": "Ba", "codopant": "La", "share": 50}, "added_cations_1e14_per_cm2": {"Ba": 3.63, "La": 3.63}, "method": "Learned potentials made this structure. NEP89 quenched the two films, and PET-MAD relaxed them, and then, with every mass set to 25 u, melted the middle of the stack at 5000 K, held it at 3200 K for 4.5 ps, cooled it to 1400 K in 9 ps and then to 100 K, and relaxed it. r²SCAN at 500 eV (PAW, Γ point, dipole correction) then relaxed it for up to 12 steps, towards 0.12 eV/Å. Atoms tagged 0 stayed where the potentials put them, and those tagged 2 moved as one body. The undoped stacks' and crystalline oxides' values were calculated beforehand in the DFT code, with the same PAW files. A threshold shift is the vacuum step of a blank, which is the same stack with a layer of HfO₂, less this stack's.", "check_against_measurements": "This method missed its check: for six elements, differences between mean shifts were 0.32 V off, where 0.25 was allowed and predicting no change gives 0.44. That supports a large change's direction, and not its size. The other quantities are unchecked. No measured shift was compared for Ba.", "limits": "There is no silicon channel, gate metal or fixed charge, and the layer was put at the interface by hand. The potentials have no explicit long-range electrostatics. PET-MAD's energies favour large dipoles more than r²SCAN's do, so it probably exaggerates differences between layers. The slab's free faces can set its gap. The melt's height is fixed by an assumed volume for each oxide, which the added thickness mostly repeats.", "note": "This is one small glass. Its step scatters from glass to glass by 0.6 to 1.2 V, depending on the layer, so only the mean of many is a prediction. A state's shares are as the DFT code divides it among the atoms, and another division would give other shares.", "zero_of_the_shifts": "The blank only adds HfO₂ to HfO₂, which should shift nothing, yet its vacuum step lies 0.26 ± 0.05 V from that of the stack with no layer, for an unknown cause. So the zero of these shifts is unsure by about that much, and those from the blank were mostly more negative than the measured ones.", "threshold_shift_of_all_cells_V": {"mean": -1.017, "standard_error": 0.071, "cells": 128, "mean_from_the_stack_with_no_layer": -0.752}, "r2SCAN": {"vacuum_step_hafnia_less_silica_eV": -1.589, "slab_gap_eV": 4.064, "highest_filled_state_shares": {"Si": 0.02, "O": 0.95, "Hf": 0.01, "Ba": 0.01, "La": 0.02}, "lowest_empty_state_shares": {"Si": 0.0, "O": 0.39, "Hf": 0.61, "Ba": 0.0, "La": 0.0}, "threshold_shift_V": -0.716, "largest_force_left_eV_per_angstrom": 0.094, "dopants": {"Ba": {"effective_coordination_number": 6.41, "oxygen_bond_angstrom": 2.761, "share_of_its_oxygens_on_Si": 0.84, "share_of_its_oxygens_on_Hf": 0.32}, "La": {"effective_coordination_number": 5.04, "oxygen_bond_angstrom": 2.386, "share_of_its_oxygens_on_Si": 0.8, "share_of_its_oxygens_on_Hf": 0.3}}, "Si_O_Si_bridges": 37, "oxygens_on_one_Si": 22, "O_O_bonds": 0}, "structure_from_the_learned_potentials": {"cell_angstrom": [10.5, 10.5, 30.0], "elements": "Si O Si Si Si O O Si O O Si O O O O O Si O Si O O O O Si O Si Si O O O O Si O O O Si Si Si O O O Si Si Si Si O Si O O O O O O Si O O Si O O O O O O O O O Si O O Si O O Hf Hf O O O O Hf O Hf O O O O O O O Hf O O O O Hf Hf O O O Hf Hf O O Hf Hf O O O Hf O O O O O O O Hf Hf O Hf O O O O O O O O Hf O Hf O Hf Hf O O Hf O Hf O Hf O Hf Hf O O Ba La Ba O Ba O Ba La O O O O O O O La La", "tags": "000101000001100001110101011000110100001110110110101011000011010011101011212221211122111211212222122122212211221122212211112211121211211221221111111111111111111111", "positions_angstrom": [[4.517, 4.554, 6.358], [3.075, 4.313, 7.052], [4.161, 9.939, 6.375], [7.086, 10.36, 12.979], [8.043, 7.101, 6.441], [4.313, 0.414, 10.388], [4.951, 3.144, 5.702], [3.866, 0.668, 8.856], [1.1, 3.578, 8.718], [8.564, 9.489, 8.807], [5.426, 1.963, 6.719], [1.003, 0.225, 13.359], [5.529, 7.904, 19.022], [9.339, 2.092, 8.446], [1.422, 2.11, 6.611], [8.844, 5.83, 5.844], [1.598, 0.598, 7.192], [7.359, 2.491, 17.236], [6.586, 3.522, 16.244], [0.453, 9.42, 11.096], [9.036, 8.365, 6.503], [0.36, 6.064, 14.641], [6.899, 2.22, 7.284], [9.664, 4.429, 12.15], [2.257, 0.732, 8.67], [5.679, 6.873, 11.208], [1.345, 9.458, 12.432], [7.51, 6.721, 7.939], [4.508, 1.939, 8.073], [8.569, 0.456, 6.55], [2.19, 5.742, 12.611], [0.842, 6.474, 13.17], [5.689, 4.797, 7.465], [5.106, 10.437, 18.529], [2.621, 10.382, 6.156], [6.006, 6.187, 8.237], [9.541, 4.578, 6.56], [8.461, 1.982, 7.065], [4.812, 8.247, 10.92], [5.689, 6.038, 9.795], [1.073, 8.058, 13.198], [9.264, 9.726, 7.34], [3.648, 5.291, 13.178], [4.371, 10.16, 17.083], [1.624, 3.633, 7.165], [5.466, 10.238, 12.616], [1.626, 1.09, 17.275], [5.227, 0.574, 5.904], [7.156, 7.227, 11.615], [0.638, 4.596, 6.301], [3.659, 5.773, 14.72], [5.017, 7.252, 7.517], [5.275, 10.089, 15.738], [4.418, 9.691, 11.481], [9.304, 4.631, 8.194], [4.519, 5.859, 5.367], [5.155, 7.275, 5.89], [0.322, 10.137, 7.384], [7.442, 1.4, 13.298], [7.626, 4.136, 15.142], [6.736, 7.377, 5.506], [7.402, 9.522, 14.369], [4.384, 8.617, 5.469], [4.37, 9.854, 8.015], [10.201, 6.02, 12.038], [9.906, 3.662, 10.641], [6.572, 9.028, 15.681], [8.979, 3.137, 6.043], [8.051, 9.854, 11.818], [10.008, 3.449, 9.079], [3.824, 3.685, 13.095], [10.481, 3.541, 13.198], [3.659, 2.846, 23.112], [1.682, 6.463, 20.539], [8.902, 1.435, 22.627], [3.661, 1.474, 24.587], [1.912, 3.964, 22.81], [3.822, 10.451, 20.824], [0.16, 2.85, 23.108], [7.037, 5.27, 20.46], [5.369, 1.254, 20.481], [0.191, 0.028, 20.746], [5.408, 1.436, 22.626], [3.657, 6.734, 24.558], [2.083, 10.227, 19.147], [1.988, 4.69, 19.639], [7.019, 0.059, 20.468], [1.914, 9.221, 22.798], [5.536, 6.561, 20.526], [6.329, 4.744, 17.357], [7.16, 4.294, 24.631], [1.75, 2.178, 18.605], [3.656, 4.292, 24.633], [0.163, 8.104, 23.079], [5.408, 5.442, 24.196], [8.908, 3.961, 22.816], [7.441, 9.385, 17.002], [3.665, 9.53, 24.617], [8.912, 0.18, 24.204], [0.214, 9.24, 19.175], [5.407, 3.962, 22.821], [0.162, 4.294, 24.625], [7.162, 8.101, 23.083], [3.576, 3.707, 18.881], [0.159, 6.734, 24.55], [5.405, 6.689, 22.604], [3.544, 2.56, 20.881], [8.807, 6.453, 20.395], [5.417, 9.219, 22.801], [1.912, 6.694, 22.6], [3.202, 0.757, 16.822], [0.29, 4.469, 17.23], [7.157, 1.476, 24.588], [0.164, 9.532, 24.617], [0.161, 1.475, 24.578], [8.936, 1.18, 20.525], [3.664, 8.102, 23.08], [7.157, 6.734, 24.559], [7.282, 3.636, 19.033], [3.618, 7.565, 20.954], [9.059, 2.535, 19.071], [7.194, 2.552, 20.915], [8.904, 6.69, 22.601], [7.166, 9.531, 24.622], [10.453, 5.34, 20.682], [4.451, 5.426, 19.336], [8.966, 10.329, 18.978], [1.911, 5.442, 24.189], [0.11, 7.852, 20.918], [7.157, 2.848, 23.114], [0.276, 2.549, 20.944], [7.301, 9.123, 19.044], [8.909, 5.442, 24.191], [8.95, 7.806, 18.853], [7.241, 7.859, 20.911], [5.414, 0.18, 24.205], [1.915, 1.438, 22.625], [0.09, 3.936, 19.121], [8.912, 9.219, 22.799], [1.915, 0.18, 24.203], [3.697, 8.706, 17.307], [1.933, 1.194, 20.571], [3.604, 8.93, 19.41], [8.817, 5.054, 18.811], [0.514, 10.393, 17.355], [9.046, 1.057, 15.96], [8.959, 8.134, 10.583], [8.794, 6.151, 16.332], [8.078, 4.41, 12.21], [3.312, 1.28, 14.131], [6.252, 7.472, 15.685], [9.816, 1.245, 11.741], [4.518, 6.332, 16.795], [1.836, 7.725, 19.006], [1.167, 1.941, 15.975], [5.388, 2.908, 15.376], [3.287, 4.281, 17.062], [5.363, 2.698, 19.058], [2.994, 9.612, 12.236], [4.905, 5.924, 12.307], [1.545, 4.204, 15.404], [6.35, 3.528, 13.252]]}, "structure_after_r2SCAN": {"cell_angstrom": [10.5, 10.5, 30.0], "elements": "Si O Si Si Si O O Si O O Si O O O O O Si O Si O O O O Si O Si Si O O O O Si O O O Si Si Si O O O Si Si Si Si O Si O O O O O O Si O O Si O O O O O O O O O Si O O Si O O Hf Hf O O O O Hf O Hf O O O O O O O Hf O O O O Hf Hf O O O Hf Hf O O Hf Hf O O O Hf O O O O O O O Hf Hf O Hf O O O O O O O O Hf O Hf O Hf Hf O O Hf O Hf O Hf O Hf Hf O O Ba La Ba O Ba O Ba La O O O O O O O La La", "tags": "000101000001100001110101011000110100001110110110101011000011010011101011212221211122111211212222122122212211221122212211112211121211211221221111111111111111111111", "positions_angstrom": [[4.517, 4.554, 6.358], [3.075, 4.313, 7.052], [4.161, 9.939, 6.375], [6.764, 10.272, 12.993], [8.043, 7.101, 6.441], [4.273, 0.391, 10.389], [4.951, 3.144, 5.702], [3.866, 0.668, 8.856], [1.1, 3.578, 8.718], [8.564, 9.489, 8.807], [5.426, 1.963, 6.719], [0.763, 0.209, 13.218], [5.071, 7.591, 18.921], [9.339, 2.092, 8.446], [1.422, 2.11, 6.611], [8.844, 5.83, 5.844], [1.598, 0.598, 7.192], [6.923, 2.303, 17.09], [6.177, 3.369, 16.121], [0.139, 9.352, 11.028], [9.036, 8.365, 6.503], [0.105, 6.041, 14.62], [6.899, 2.22, 7.284], [9.428, 4.375, 12.095], [2.257, 0.732, 8.67], [5.476, 6.821, 11.231], [1.079, 9.416, 12.326], [7.51, 6.721, 7.939], [4.508, 1.939, 8.073], [8.569, 0.456, 6.55], [1.871, 5.689, 12.502], [0.569, 6.448, 13.14], [5.689, 4.797, 7.465], [4.602, 10.162, 18.449], [2.621, 10.382, 6.156], [6.006, 6.187, 8.237], [9.541, 4.578, 6.56], [8.461, 1.982, 7.065], [4.636, 8.195, 10.87], [5.664, 6.042, 9.788], [0.834, 8.029, 13.136], [9.264, 9.726, 7.34], [3.317, 5.166, 13.044], [3.888, 9.893, 16.995], [1.624, 3.633, 7.165], [5.143, 10.137, 12.672], [1.156, 0.854, 17.137], [5.227, 0.574, 5.904], [6.91, 7.151, 11.781], [0.638, 4.596, 6.301], [3.295, 5.562, 14.611], [5.017, 7.252, 7.517], [4.823, 9.856, 15.669], [4.198, 9.625, 11.437], [9.304, 4.631, 8.194], [4.519, 5.859, 5.367], [5.155, 7.275, 5.89], [0.322, 10.137, 7.384], [7.132, 1.306, 13.334], [7.219, 4.051, 15.061], [6.736, 7.377, 5.506], [7.036, 9.393, 14.368], [4.384, 8.617, 5.469], [4.37, 9.854, 8.015], [9.876, 5.99, 12.052], [9.902, 3.642, 10.64], [6.127, 8.807, 15.597], [8.979, 3.137, 6.043], [7.708, 9.805, 11.799], [10.008, 3.449, 9.079], [3.53, 3.575, 12.886], [10.196, 3.53, 13.214], [3.188, 2.491, 23.023], [1.227, 6.134, 20.438], [8.431, 1.08, 22.538], [3.19, 1.119, 24.497], [1.441, 3.609, 22.721], [3.38, 10.116, 20.749], [-0.311, 2.494, 23.018], [6.564, 4.957, 20.367], [4.893, 0.944, 20.378], [-0.297, -0.288, 20.682], [4.936, 1.08, 22.537], [3.186, 6.379, 24.468], [1.596, 9.877, 19.14], [1.519, 4.354, 19.555], [6.547, -0.251, 20.367], [1.443, 8.866, 22.709], [5.063, 6.246, 20.43], [5.876, 4.528, 17.281], [6.688, 3.939, 24.541], [1.297, 1.861, 18.512], [3.185, 3.937, 24.543], [-0.308, 7.749, 22.989], [4.936, 5.087, 24.107], [8.437, 3.606, 22.726], [6.97, 9.103, 16.95], [3.194, 9.175, 24.527], [8.441, -0.176, 24.115], [-0.248, 8.931, 19.112], [4.936, 3.607, 22.731], [-0.31, 3.939, 24.536], [6.691, 7.746, 22.993], [3.105, 3.404, 18.767], [-0.312, 6.379, 24.461], [4.934, 6.334, 22.515], [3.082, 2.225, 20.791], [8.342, 6.126, 20.304], [4.946, 8.864, 22.712], [1.441, 6.339, 22.511], [2.732, 0.498, 16.72], [-0.15, 4.247, 17.16], [6.686, 1.121, 24.498], [-0.307, 9.176, 24.527], [-0.31, 1.12, 24.488], [8.461, 0.87, 20.425], [3.192, 7.746, 22.991], [6.686, 6.379, 24.47], [6.809, 3.344, 18.933], [3.15, 7.247, 20.867], [8.586, 2.222, 18.961], [6.724, 2.234, 20.823], [8.432, 6.335, 22.512], [6.695, 9.176, 24.532], [9.99, 5.024, 20.588], [3.967, 5.11, 19.274], [8.509, 10.012, 18.895], [1.44, 5.087, 24.1], [-0.349, 7.525, 20.828], [6.686, 2.493, 23.024], [-0.198, 2.222, 20.853], [6.847, 8.799, 18.974], [8.438, 5.087, 24.102], [8.487, 7.487, 18.764], [6.778, 7.538, 20.826], [4.943, -0.175, 24.116], [1.444, 1.082, 22.536], [-0.387, 3.639, 19.018], [8.441, 8.864, 22.71], [1.444, -0.175, 24.113], [3.218, 8.44, 17.213], [1.454, 0.88, 20.488], [3.133, 8.622, 19.325], [8.349, 4.75, 18.724], [0.086, 10.137, 17.288], [8.59, 0.775, 15.954], [8.677, 8.078, 10.594], [8.426, 5.99, 16.281], [7.85, 4.196, 11.999], [3.073, 1.185, 14.062], [5.787, 7.26, 15.534], [9.467, 1.194, 11.686], [4.086, 6.089, 16.699], [1.374, 7.386, 18.904], [0.686, 1.736, 15.88], [5.007, 2.765, 15.211], [2.851, 4.006, 16.961], [4.901, 2.398, 18.95], [2.712, 9.552, 12.039], [4.591, 5.847, 12.215], [1.089, 4.016, 15.29], [6.057, 3.464, 13.116]]}, "run_times": ["melt and quench of 2 cells with the learned potential PET-MAD, 64 runs (162 atoms): 1,986 to 5,332 s each on 4 vCPUs (AMD EPYC, Intel Xeon).", "r²SCAN relaxation, 128 runs (162 atoms): 138 to 1,000 s each on 16 vCPUs (AMD EPYC, Intel Xeon).", "HSE06 single point, 4 runs (162 atoms): 457 to 751 s each on 16 vCPUs (AMD EPYC)."]}